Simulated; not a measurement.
{"material": "amorphous SiO₂/largely crystalline HfO₂ with an oxide layer of 50% Ca and 50% La", "family": "dipole layers between amorphous silica and largely crystalline hafnia", "design": {"dopant": "Ca", "codopant": "La", "share": 50}, "added_cations_1e14_per_cm2": {"Ca": 3.63, "La": 3.63}, "method": "Learned potentials made this structure. NEP89 quenched the two films, and PET-MAD relaxed them, and then, with every mass set to 25 u, melted the middle of the stack at 5000 K, held it at 3200 K for 4.5 ps, cooled it to 1400 K in 9 ps and then to 100 K, and relaxed it. r²SCAN at 500 eV (PAW, Γ point, dipole correction) then relaxed it for up to 12 steps, towards 0.12 eV/Å. Atoms tagged 0 stayed where the potentials put them, and those tagged 2 moved as one body. The undoped stacks' and crystalline oxides' values were calculated beforehand in the DFT code, with the same PAW files. A threshold shift is the vacuum step of a blank, which is the same stack with a layer of HfO₂, less this stack's.", "check_against_measurements": "This method missed its check: for six elements, differences between mean shifts were 0.32 V off, where 0.25 was allowed and predicting no change gives 0.44. That supports a large change's direction, and not its size. The other quantities are unchecked. No measured shift was compared for Ca.", "limits": "There is no silicon channel, gate metal or fixed charge, and the layer was put at the interface by hand. The potentials have no explicit long-range electrostatics. PET-MAD's energies favour large dipoles more than r²SCAN's do, so it probably exaggerates differences between layers. The slab's free faces can set its gap. The melt's height is fixed by an assumed volume for each oxide, which the added thickness mostly repeats.", "note": "This is one small glass. Its step scatters from glass to glass by 0.6 to 1.2 V, depending on the layer, so only the mean of many is a prediction. A state's shares are as the DFT code divides it among the atoms, and another division would give other shares.", "zero_of_the_shifts": "The blank only adds HfO₂ to HfO₂, which should shift nothing, yet its vacuum step lies 0.26 ± 0.05 V from that of the stack with no layer, for an unknown cause. So the zero of these shifts is unsure by about that much, and those from the blank were mostly more negative than the measured ones.", "threshold_shift_of_all_cells_V": {"mean": -0.722, "standard_error": 0.076, "cells": 127, "mean_from_the_stack_with_no_layer": -0.454}, "r2SCAN": {"vacuum_step_hafnia_less_silica_eV": -1.239, "slab_gap_eV": 4.23, "highest_filled_state_shares": {"O": 0.92, "Si": 0.01, "Hf": 0.03, "La": 0.04, "Ca": 0.0}, "lowest_empty_state_shares": {"O": 0.4, "Si": 0.0, "Hf": 0.6, "La": 0.0, "Ca": 0.0}, "threshold_shift_V": -0.387, "largest_force_left_eV_per_angstrom": 0.118, "dopants": {"Ca": {"effective_coordination_number": 4.83, "oxygen_bond_angstrom": 2.372, "share_of_its_oxygens_on_Si": 0.57, "share_of_its_oxygens_on_Hf": 0.43}, "La": {"effective_coordination_number": 4.59, "oxygen_bond_angstrom": 2.37, "share_of_its_oxygens_on_Si": 0.47, "share_of_its_oxygens_on_Hf": 0.63}}, "Si_O_Si_bridges": 43, "oxygens_on_one_Si": 11, "O_O_bonds": 0}, "structure_from_the_learned_potentials": {"cell_angstrom": [10.5, 10.5, 29.0], "elements": "O Si O O O O O O O O O O O Si Si Si O O Si Si O O O O Si Si O Si Si O Si O Si O O O O Si O Si Si O O O Si O O O O O Si O O O O O O O Si O Si O Si O O Si Si Si Si O O O O Hf O O O Hf O O O Hf O O Hf O O Hf Hf O O Hf O O O O Hf O O O O Hf Hf O Hf O Hf Hf O Hf O O O Hf O O Hf O O Hf O O O Hf Hf O Hf O O O O Hf Hf O O Hf O O O O O Hf O O La O O O O O La Ca O O O Ca La O La Ca Ca O", "tags": "100110001110111100110010000011100110110001111101011010011110000111001100121121222111221122211111122121222221211212221121221121112212211221112221111111111111111111", "positions_angstrom": [[9.338, 6.598, 11.797], [8.002, 7.991, 6.018], [7.133, 3.147, 7.389], [7.826, 6.593, 9.435], [0.702, 4.341, 9.506], [8.863, 3.274, 5.481], [6.727, 7.056, 5.632], [1.797, 2.548, 8.468], [0.829, 8.594, 11.71], [2.856, 8.501, 9.95], [1.483, 6.389, 10.604], [3.029, 1.208, 6.554], [9.136, 8.745, 13.03], [5.302, 10.023, 12.208], [8.212, 3.266, 13.774], [2.108, 7.774, 11.173], [7.755, 9.486, 5.356], [6.931, 1.698, 5.132], [4.672, 4.357, 11.201], [0.448, 1.802, 14.097], [6.109, 5.636, 7.764], [7.339, 0.576, 7.493], [9.935, 2.877, 10.708], [2.779, 5.827, 8.37], [5.842, 5.8, 6.177], [6.678, 1.872, 8.26], [9.803, 2.257, 7.937], [6.895, 0.259, 5.934], [4.349, 8.926, 9.486], [3.138, 7.442, 12.351], [3.342, 6.077, 13.235], [10.271, 7.116, 8.149], [10.006, 3.238, 6.619], [0.931, 1.414, 12.506], [4.863, 2.813, 11.407], [5.298, 10.439, 5.936], [5.774, 5.189, 10.305], [7.457, 1.614, 11.401], [10.113, 4.796, 7.064], [2.876, 5.554, 6.77], [8.895, 7.682, 8.808], [7.122, 1.892, 9.818], [7.665, 3.0, 12.249], [4.818, 10.019, 10.592], [9.748, 8.15, 11.626], [7.202, 4.786, 16.712], [8.03, 8.326, 7.603], [3.169, 4.418, 10.506], [1.516, 6.285, 6.185], [3.995, 0.126, 12.961], [10.321, 1.388, 11.293], [4.183, 9.732, 8.102], [6.462, 0.64, 12.176], [0.881, 2.665, 5.969], [4.234, 6.1, 6.046], [9.261, 8.607, 10.105], [5.851, 8.608, 12.68], [1.704, 2.424, 14.883], [2.051, 5.198, 9.654], [3.01, 3.944, 6.577], [10.464, 6.344, 6.726], [6.355, 4.455, 5.362], [4.367, 0.51, 7.14], [3.701, 6.36, 14.766], [8.881, 0.741, 11.546], [6.245, 6.29, 9.223], [2.219, 2.569, 6.888], [7.271, 3.165, 5.776], [0.337, 2.634, 9.233], [5.35, 7.658, 9.364], [9.401, 7.14, 5.719], [5.075, 1.674, 8.042], [9.186, 6.701, 17.954], [9.094, 10.063, 23.44], [4.098, 10.056, 19.621], [9.584, 9.37, 19.395], [5.594, 8.599, 22.046], [8.865, 5.806, 19.762], [2.094, 0.822, 21.86], [2.095, 3.348, 22.048], [7.344, 0.856, 23.816], [8.831, 5.751, 16.028], [0.387, 1.646, 20.12], [10.115, 4.146, 16.675], [7.343, 7.481, 22.336], [3.842, 6.107, 23.807], [1.874, 4.473, 18.359], [3.688, 3.327, 18.28], [2.094, 10.064, 23.441], [3.845, 8.915, 23.867], [9.092, 0.817, 21.857], [5.638, 0.916, 19.688], [7.34, 1.951, 20.275], [1.988, 5.167, 13.229], [10.424, 0.435, 14.722], [4.094, 4.836, 19.56], [10.347, 8.815, 14.814], [3.844, 0.857, 23.811], [2.094, 8.598, 22.049], [5.41, 7.296, 18.083], [5.595, 6.074, 21.855], [2.22, 5.97, 19.69], [3.844, 2.232, 22.34], [9.094, 3.342, 22.051], [5.594, 4.816, 23.436], [7.341, 3.667, 23.866], [3.842, 7.483, 22.338], [0.286, 3.099, 18.301], [7.343, 8.915, 23.863], [3.707, 8.571, 18.293], [7.115, 10.393, 18.802], [0.345, 3.664, 23.866], [7.359, 7.314, 20.222], [5.595, 10.066, 23.44], [9.096, 8.594, 22.048], [0.341, 6.105, 23.816], [8.907, 0.685, 19.695], [3.764, 7.298, 20.198], [9.097, 6.066, 21.855], [2.239, 0.722, 19.727], [2.088, 6.071, 21.857], [3.844, 3.666, 23.866], [9.295, 1.732, 18.042], [0.259, 8.272, 18.297], [0.343, 7.477, 22.341], [0.409, 7.02, 20.087], [5.696, 6.138, 19.748], [2.159, 7.149, 18.02], [0.344, 8.914, 23.868], [7.343, 6.108, 23.807], [3.95, 4.198, 16.572], [2.094, 4.815, 23.439], [7.343, 2.23, 22.342], [10.09, 4.275, 19.671], [3.78, 2.06, 20.215], [0.344, 2.229, 22.34], [5.594, 3.349, 22.046], [10.399, 6.698, 15.114], [7.154, 4.834, 19.461], [9.762, 8.962, 16.701], [5.596, 0.823, 21.859], [9.094, 4.814, 23.44], [0.342, 0.854, 23.812], [2.124, 1.936, 18.094], [7.341, 2.639, 17.065], [9.862, 2.982, 13.706], [0.737, 1.074, 9.99], [5.282, 2.059, 18.079], [4.178, 9.531, 16.702], [7.472, 7.212, 15.476], [7.31, 6.993, 13.145], [0.045, 4.79, 11.981], [7.508, 2.361, 14.86], [8.231, 4.875, 14.072], [1.786, 9.614, 18.605], [5.398, 5.977, 16.153], [3.012, 0.105, 15.117], [4.638, 5.291, 12.564], [1.836, 4.919, 15.606], [3.196, 1.425, 11.159], [7.555, 8.468, 17.696], [1.748, 8.879, 14.894]]}, "structure_after_r2SCAN": {"cell_angstrom": [10.5, 10.5, 29.0], "elements": "O Si O O O O O O O O O O O Si Si Si O O Si Si O O O O Si Si O Si Si O Si O Si O O O O Si O Si Si O O O Si O O O O O Si O O O O O O O Si O Si O Si O O Si Si Si Si O O O O Hf O O O Hf O O O Hf O O Hf O O Hf Hf O O Hf O O O O Hf O O O O Hf Hf O Hf O Hf Hf O Hf O O O Hf O O Hf O O Hf O O O Hf Hf O Hf O O O O Hf Hf O O Hf O O O O O Hf O O La O O O O O La Ca O O O Ca La O La Ca Ca O", "tags": "100110001110111100110010000011100110110001111101011010011110000111001100121121222111221122211111122121222221211212221121221121112212211221112221111111111111111111", "positions_angstrom": [[9.256, 6.61, 11.767], [8.002, 7.991, 6.018], [7.133, 3.147, 7.389], [7.813, 6.593, 9.425], [0.684, 4.315, 9.516], [8.863, 3.274, 5.481], [6.727, 7.056, 5.632], [1.797, 2.548, 8.468], [0.752, 8.601, 11.701], [2.816, 8.504, 9.947], [1.378, 6.414, 10.534], [3.029, 1.208, 6.554], [8.999, 8.745, 12.988], [5.206, 10.019, 12.195], [8.047, 3.189, 13.758], [2.021, 7.771, 11.14], [7.755, 9.486, 5.356], [6.931, 1.698, 5.132], [4.623, 4.371, 11.208], [0.317, 1.767, 14.082], [6.109, 5.636, 7.764], [7.339, 0.576, 7.493], [9.861, 2.842, 10.661], [2.779, 5.827, 8.37], [5.842, 5.8, 6.177], [6.678, 1.872, 8.26], [9.803, 2.257, 7.937], [6.895, 0.259, 5.934], [4.314, 8.921, 9.483], [3.022, 7.368, 12.32], [3.157, 5.996, 13.205], [10.271, 7.116, 8.149], [10.006, 3.238, 6.619], [0.835, 1.422, 12.501], [4.816, 2.823, 11.363], [5.298, 10.439, 5.936], [5.743, 5.242, 10.356], [7.398, 1.559, 11.386], [10.113, 4.796, 7.064], [2.876, 5.554, 6.77], [8.895, 7.682, 8.808], [7.093, 1.865, 9.812], [7.583, 2.952, 12.208], [4.769, 10.028, 10.574], [9.666, 8.159, 11.612], [6.878, 4.668, 16.585], [8.03, 8.326, 7.603], [3.132, 4.467, 10.515], [1.516, 6.285, 6.185], [3.88, 0.134, 12.905], [10.26, 1.369, 11.264], [4.183, 9.732, 8.102], [6.405, 0.596, 12.176], [0.881, 2.665, 5.969], [4.234, 6.1, 6.046], [9.223, 8.633, 10.087], [5.706, 8.588, 12.663], [1.55, 2.399, 14.887], [2.011, 5.213, 9.644], [3.01, 3.944, 6.577], [10.464, 6.344, 6.726], [6.355, 4.455, 5.362], [4.367, 0.51, 7.14], [3.39, 6.299, 14.754], [8.829, 0.7, 11.513], [6.23, 6.296, 9.225], [2.219, 2.569, 6.888], [7.271, 3.165, 5.776], [0.326, 2.625, 9.226], [5.328, 7.662, 9.359], [9.401, 7.14, 5.719], [5.075, 1.674, 8.042], [8.767, 6.592, 17.888], [8.62, 9.892, 23.357], [3.642, 9.91, 19.559], [9.108, 9.244, 19.31], [5.119, 8.429, 21.964], [8.404, 5.664, 19.677], [1.62, 0.652, 21.777], [1.62, 3.177, 21.966], [6.87, 0.686, 23.733], [8.52, 5.642, 15.971], [-0.078, 1.504, 20.04], [9.775, 4.045, 16.585], [6.869, 7.31, 22.254], [3.368, 5.937, 23.725], [1.44, 4.329, 18.305], [3.246, 3.204, 18.25], [1.62, 9.894, 23.358], [3.371, 8.744, 23.785], [8.618, 0.646, 21.774], [5.18, 0.758, 19.594], [6.869, 1.805, 20.189], [1.813, 5.083, 13.14], [10.393, 0.347, 14.679], [3.624, 4.687, 19.56], [10.122, 8.725, 14.794], [3.37, 0.686, 23.729], [1.62, 8.427, 21.966], [4.964, 7.154, 18.002], [5.12, 5.903, 21.772], [1.766, 5.834, 19.614], [3.37, 2.062, 22.258], [8.62, 3.172, 21.969], [5.12, 4.646, 23.354], [6.867, 3.496, 23.784], [3.368, 7.313, 22.255], [-0.148, 2.965, 18.2], [6.869, 8.744, 23.78], [3.263, 8.433, 18.227], [6.664, 10.268, 18.697], [-0.129, 3.493, 23.784], [6.889, 7.154, 20.145], [5.121, 9.895, 23.357], [8.621, 8.423, 21.966], [-0.133, 5.934, 23.734], [8.45, 0.567, 19.607], [3.303, 7.161, 20.111], [8.623, 5.896, 21.773], [1.782, 0.585, 19.648], [1.614, 5.901, 21.775], [3.37, 3.496, 23.783], [8.835, 1.618, 17.951], [-0.181, 8.148, 18.251], [-0.131, 7.307, 22.259], [-0.054, 6.878, 20.023], [5.232, 5.989, 19.663], [1.708, 6.999, 17.934], [-0.13, 8.743, 23.785], [6.869, 5.937, 23.725], [3.615, 4.156, 16.603], [1.619, 4.645, 23.357], [6.868, 2.059, 22.259], [9.611, 4.129, 19.564], [3.324, 1.914, 20.136], [-0.13, 2.058, 22.258], [5.12, 3.178, 21.963], [10.086, 6.618, 15.062], [6.69, 4.702, 19.322], [9.411, 8.879, 16.63], [5.122, 0.652, 21.776], [8.62, 4.644, 23.357], [-0.132, 0.684, 23.729], [1.68, 1.802, 18.029], [6.884, 2.538, 17.002], [9.693, 2.906, 13.725], [0.729, 1.076, 9.992], [4.825, 1.916, 17.997], [3.81, 9.463, 16.704], [7.148, 7.11, 15.395], [7.155, 6.94, 13.074], [-0.108, 4.761, 11.906], [7.304, 2.274, 14.808], [8.025, 4.798, 14.016], [1.35, 9.464, 18.556], [5.096, 5.869, 16.068], [2.744, -0.017, 15.018], [4.527, 5.251, 12.611], [1.544, 4.892, 15.571], [3.137, 1.447, 11.101], [7.137, 8.356, 17.598], [1.514, 8.694, 14.913]]}, "run_times": ["melt and quench of 2 cells with the learned potential PET-MAD, 64 runs (162 atoms): 2,109 to 5,651 s each on 4 vCPUs (AMD EPYC, Intel Xeon).", "r²SCAN relaxation, 128 runs (162 atoms): 99 to 1,797 s each on 16 vCPUs (AMD EPYC, Intel Xeon).", "HSE06 single point, 4 runs (162 atoms): 420 to 709 s each on 16 vCPUs (AMD EPYC)."]}